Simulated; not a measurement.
{"material": "amorphous SiO₂/largely crystalline HfO₂ with an oxide layer of 50% Mg and 50% Zr", "family": "dipole layers between amorphous silica and largely crystalline hafnia", "design": {"dopant": "Zr", "codopant": "Mg", "share": 50}, "added_cations_1e14_per_cm2": {"Mg": 3.63, "Zr": 3.63}, "method": "Learned potentials made this structure. NEP89 quenched the two films, and PET-MAD relaxed them, and then, with every mass set to 25 u, melted the middle of the stack at 5000 K, held it at 3200 K for 4.5 ps, cooled it to 1400 K in 9 ps and then to 100 K, and relaxed it. r²SCAN at 500 eV (PAW, Γ point, dipole correction) then relaxed it for up to 12 steps, towards 0.12 eV/Å. Atoms tagged 0 stayed where the potentials put them, and those tagged 2 moved as one body. The undoped stacks' and crystalline oxides' values were calculated beforehand in the DFT code, with the same PAW files. A threshold shift is the vacuum step of a blank, which is the same stack with a layer of HfO₂, less this stack's.", "check_against_measurements": "This method missed its check: for six elements, differences between mean shifts were 0.32 V off, where 0.25 was allowed and predicting no change gives 0.44. That supports a large change's direction, and not its size. The other quantities are unchecked. No measured shift was compared for Zr.", "limits": "There is no silicon channel, gate metal or fixed charge, and the layer was put at the interface by hand. The potentials have no explicit long-range electrostatics. PET-MAD's energies favour large dipoles more than r²SCAN's do, so it probably exaggerates differences between layers. The slab's free faces can set its gap. The melt's height is fixed by an assumed volume for each oxide, which the added thickness mostly repeats.", "note": "This is one small glass. Its step scatters from glass to glass by 0.6 to 1.2 V, depending on the layer, so only the mean of many is a prediction. A state's shares are as the DFT code divides it among the atoms, and another division would give other shares.", "zero_of_the_shifts": "The blank only adds HfO₂ to HfO₂, which should shift nothing, yet its vacuum step lies 0.26 ± 0.05 V from that of the stack with no layer, for an unknown cause. So the zero of these shifts is unsure by about that much, and those from the blank were mostly more negative than the measured ones. This layer's mean shift is negative from the blank and positive from the stack with no layer, so the calculation doesn't show which way it moves a threshold.", "threshold_shift_of_all_cells_V": {"mean": -0.186, "standard_error": 0.068, "cells": 127, "mean_from_the_stack_with_no_layer": 0.075}, "r2SCAN": {"vacuum_step_hafnia_less_silica_eV": -1.494, "slab_gap_eV": 4.013, "highest_filled_state_shares": {"O": 0.94, "Si": 0.04, "Hf": 0.0, "Mg": 0.02, "Zr": 0.0}, "lowest_empty_state_shares": {"O": 0.34, "Si": 0.01, "Hf": 0.13, "Mg": 0.01, "Zr": 0.51}, "threshold_shift_V": 0.478, "largest_force_left_eV_per_angstrom": 1.223, "dopants": {"Mg": {"effective_coordination_number": 4.89, "oxygen_bond_angstrom": 2.072, "share_of_its_oxygens_on_Si": 0.17, "share_of_its_oxygens_on_Hf": 0.83}, "Zr": {"effective_coordination_number": 5.56, "oxygen_bond_angstrom": 2.1, "share_of_its_oxygens_on_Si": 0.24, "share_of_its_oxygens_on_Hf": 0.71}}, "Si_O_Si_bridges": 44, "oxygens_on_one_Si": 8, "O_O_bonds": 0}, "structure_from_the_learned_potentials": {"cell_angstrom": [10.5, 10.5, 29.0], "elements": "O Si O O O Si Si Si Si O O Si O O O O Si O O O O O O Si O Si O O O O O Si O O O O Si O O Si O O Si O Si Si O O O Si Si Si Si O Si Si O Si O O O Si Si O O O O O O O O O O Hf O O O Hf Hf Hf O O O Hf O O O O Hf Hf Hf Hf O Hf Hf O O O O O Hf Hf O O O Hf Hf Hf O O O O O O O Hf O O O O O O O Hf O O Hf Hf Hf O O Hf O O O O Hf O O O O O O Hf Mg O O O O O O Zr O Zr O Zr O Mg O Mg O Zr O Mg", "tags": "10011101111111000001100011010111011110101011100001010001110100000111000122221112212121111111212211222121222122221112111221121212211122112211221211111111111111111111", "positions_angstrom": [[5.359, 9.771, 12.036], [4.524, 10.298, 6.083], [1.972, 4.996, 6.629], [3.498, 10.474, 10.248], [10.099, 2.6, 11.421], [4.327, 1.124, 14.354], [3.104, 3.962, 7.199], [0.774, 3.558, 11.99], [6.05, 8.674, 11.072], [1.098, 8.513, 10.333], [7.107, 5.33, 10.819], [1.996, 7.761, 11.458], [3.672, 0.923, 12.848], [7.586, 2.796, 10.514], [4.598, 0.019, 7.721], [3.506, 0.895, 5.42], [0.924, 6.164, 7.094], [7.426, 4.479, 6.476], [9.435, 8.549, 8.793], [0.033, 4.913, 12.494], [7.619, 8.845, 11.33], [1.912, 10.171, 7.024], [0.801, 6.593, 8.663], [9.848, 1.529, 6.427], [9.811, 9.499, 12.558], [10.081, 6.434, 12.282], [3.828, 8.836, 5.859], [8.103, 0.918, 12.273], [4.62, 3.964, 6.532], [3.639, 2.57, 14.81], [4.545, 4.793, 11.174], [10.462, 7.612, 9.592], [3.237, 8.404, 8.377], [5.935, 1.081, 14.611], [0.959, 7.289, 12.637], [2.674, 6.459, 10.744], [3.816, 10.179, 11.835], [7.57, 10.186, 7.676], [6.264, 5.667, 13.308], [2.565, 8.672, 6.903], [2.926, 8.855, 12.21], [9.697, 3.078, 6.834], [8.483, 2.45, 11.844], [9.023, 6.935, 13.405], [5.824, 5.692, 11.741], [2.15, 1.126, 6.302], [9.974, 0.565, 7.74], [9.91, 5.659, 6.71], [6.497, 2.114, 7.063], [3.137, 4.925, 10.316], [7.138, 0.727, 6.492], [8.67, 10.075, 11.585], [8.919, 4.444, 7.182], [8.658, 4.427, 8.8], [4.135, 9.626, 9.006], [7.35, 4.18, 9.721], [5.526, 8.986, 9.57], [2.029, 3.004, 14.811], [6.092, 4.233, 8.678], [5.465, 7.236, 11.449], [2.488, 2.455, 7.198], [8.942, 10.105, 8.558], [6.124, 3.7, 7.135], [1.508, 7.546, 6.42], [8.492, 1.073, 5.648], [1.395, 2.862, 13.331], [8.979, 0.133, 10.078], [9.703, 6.744, 10.741], [3.309, 4.565, 8.664], [6.03, 0.002, 5.547], [0.724, 1.404, 5.57], [1.979, 3.924, 10.932], [3.481, 2.653, 21.762], [5.231, 3.769, 22.044], [10.484, 5.179, 21.562], [5.224, 5.14, 23.513], [1.665, 9.584, 19.899], [6.834, 10.479, 19.38], [7.021, 5.306, 19.348], [6.984, 1.186, 23.153], [6.982, 10.43, 21.571], [8.81, 10.128, 15.261], [1.73, 10.39, 23.525], [8.962, 2.832, 18.174], [6.979, 7.903, 21.754], [5.316, 1.264, 19.883], [2.617, 6.185, 17.631], [8.467, 1.244, 19.366], [2.626, 8.959, 15.854], [3.569, 10.401, 19.433], [10.275, 0.1, 19.464], [5.171, 2.564, 18.379], [3.47, 5.18, 21.562], [0.088, 5.447, 19.52], [8.735, 3.768, 22.047], [8.728, 5.143, 23.514], [3.316, 1.536, 18.355], [5.17, 6.415, 18.88], [8.737, 10.39, 23.523], [5.232, 10.391, 23.527], [5.229, 9.021, 22.054], [3.374, 5.319, 19.407], [3.478, 10.429, 21.57], [10.198, 9.551, 17.798], [10.484, 2.653, 21.764], [3.475, 6.431, 23.147], [1.732, 3.77, 22.05], [8.838, 7.956, 18.164], [10.483, 10.431, 21.566], [10.478, 7.905, 21.757], [5.235, 2.333, 23.573], [1.724, 7.584, 23.577], [8.837, 4.045, 19.906], [5.198, 9.218, 19.835], [5.173, 4.039, 19.91], [3.483, 1.184, 23.153], [3.781, 3.989, 17.637], [8.768, 6.537, 19.676], [7.007, 3.676, 18.098], [1.734, 2.333, 23.58], [5.229, 7.581, 23.575], [1.272, 2.257, 15.998], [3.06, 9.159, 17.785], [6.976, 6.434, 23.143], [9.156, 7.494, 15.946], [6.974, 5.179, 21.558], [6.959, 10.332, 15.841], [8.73, 9.021, 22.05], [10.484, 1.182, 23.154], [8.776, 2.024, 16.364], [1.986, 4.632, 15.21], [5.693, 7.496, 17.182], [6.986, 2.654, 21.76], [8.725, 7.583, 23.574], [5.73, 5.713, 16.004], [1.797, 6.545, 19.984], [1.727, 9.021, 22.05], [3.477, 7.904, 21.763], [1.777, 3.97, 19.771], [1.202, 7.417, 15.362], [1.728, 5.141, 23.524], [8.733, 2.334, 23.58], [8.654, 9.236, 19.882], [10.477, 6.435, 23.147], [1.741, 7.928, 18.634], [4.011, 7.457, 15.885], [3.843, 10.345, 15.222], [0.26, 1.699, 18.408], [6.254, 0.968, 17.513], [10.43, 4.357, 17.723], [7.048, 9.112, 17.739], [10.103, 8.746, 14.424], [8.155, 3.353, 13.092], [7.428, 6.377, 14.818], [6.581, 8.32, 15.385], [3.66, 5.428, 16.129], [0.998, 9.982, 15.187], [8.426, 3.177, 14.892], [7.416, 6.522, 17.642], [10.39, 0.765, 16.262], [0.122, 6.914, 17.991], [0.072, 5.91, 16.172], [8.849, 5.0, 15.437], [1.818, 2.812, 17.95]]}, "structure_after_r2SCAN": {"cell_angstrom": [10.5, 10.5, 29.0], "elements": "O Si O O O Si Si Si Si O O Si O O O O Si O O O O O O Si O Si O O O O O Si O O O O Si O O Si O O Si O Si Si O O O Si Si Si Si O Si Si O Si O O O Si Si O O O O O O O O O O Hf O O O Hf Hf Hf O O O Hf O O O O Hf Hf Hf Hf O Hf Hf O O O O O Hf Hf O O O Hf Hf Hf O O O O O O O Hf O O O O O O O Hf O O Hf Hf Hf O O Hf O O O O Hf O O O O O O Hf Mg O O O O O O Zr O Zr O Zr O Mg O Mg O Zr O Mg", "tags": "10011101111111000001100011010111011110101011100001010001110100000111000122221112212121111111212211222121222122221112111221121212211122112211221211111111111111111111", "positions_angstrom": [[5.237, 9.812, 12.041], [4.524, 10.298, 6.083], [1.972, 4.996, 6.629], [3.45, 10.491, 10.187], [9.996, 2.436, 11.129], [3.941, 1.41, 14.17], [3.104, 3.962, 7.199], [0.634, 3.437, 11.688], [5.935, 8.658, 11.134], [1.092, 8.506, 10.347], [7.014, 5.282, 10.868], [2.017, 7.711, 11.411], [3.431, 1.025, 12.663], [7.508, 2.763, 10.457], [4.598, 0.019, 7.721], [3.506, 0.895, 5.42], [0.924, 6.164, 7.094], [7.426, 4.479, 6.476], [9.435, 8.549, 8.793], [-0.094, 4.787, 12.112], [7.497, 8.826, 11.369], [1.912, 10.171, 7.024], [0.801, 6.593, 8.663], [9.848, 1.529, 6.427], [9.668, 9.344, 12.524], [10.159, 6.348, 12.237], [3.828, 8.836, 5.859], [7.995, 0.86, 12.223], [4.62, 3.964, 6.532], [3.092, 2.746, 14.678], [4.456, 4.732, 11.14], [10.459, 7.621, 9.597], [3.237, 8.404, 8.377], [5.55, 1.58, 14.395], [1.102, 7.071, 12.596], [2.701, 6.447, 10.639], [3.696, 10.225, 11.778], [7.57, 10.186, 7.676], [5.88, 5.413, 13.346], [2.565, 8.672, 6.903], [2.877, 8.856, 12.171], [9.697, 3.078, 6.834], [8.451, 2.361, 11.735], [9.238, 6.67, 13.515], [5.695, 5.619, 11.748], [2.15, 1.126, 6.302], [9.974, 0.565, 7.74], [9.91, 5.659, 6.71], [6.497, 2.114, 7.063], [3.084, 4.884, 10.264], [7.138, 0.727, 6.492], [8.589, 10.02, 11.553], [8.919, 4.444, 7.182], [8.658, 4.427, 8.8], [4.135, 9.626, 9.006], [7.333, 4.181, 9.722], [5.46, 8.917, 9.617], [1.442, 3.037, 14.56], [6.092, 4.233, 8.678], [5.424, 7.212, 11.588], [2.488, 2.455, 7.198], [8.942, 10.105, 8.558], [6.124, 3.7, 7.135], [1.508, 7.546, 6.42], [8.492, 1.073, 5.648], [1.146, 2.726, 13.039], [8.941, 0.095, 10.077], [9.661, 6.835, 10.77], [3.309, 4.565, 8.664], [6.03, 0.002, 5.547], [0.724, 1.404, 5.57], [1.912, 3.85, 10.759], [2.678, 2.619, 21.339], [4.429, 3.736, 21.62], [9.682, 5.146, 21.138], [4.422, 5.107, 23.089], [0.927, 9.566, 19.428], [6.051, 10.549, 19.016], [6.198, 5.297, 18.957], [6.181, 1.153, 22.73], [6.179, 10.396, 21.148], [8.105, 10.023, 15.028], [0.928, 10.357, 23.102], [8.129, 2.806, 17.724], [6.176, 7.87, 21.331], [4.469, 1.288, 19.486], [2.344, 6.638, 17.421], [7.713, 1.222, 18.955], [2.146, 9.173, 15.374], [2.802, 10.437, 19.024], [9.509, 0.026, 19.027], [4.289, 2.614, 17.966], [2.667, 5.147, 21.138], [-0.708, 5.349, 19.077], [7.932, 3.735, 21.623], [7.925, 5.11, 23.09], [2.481, 1.553, 17.945], [4.461, 6.457, 18.815], [7.934, 10.357, 23.1], [4.429, 10.358, 23.103], [4.426, 8.988, 21.63], [2.6, 5.361, 19.041], [2.676, 10.395, 21.146], [9.549, 9.321, 17.469], [9.681, 2.62, 21.341], [2.672, 6.398, 22.724], [0.929, 3.737, 21.627], [8.035, 7.891, 17.797], [9.68, 10.398, 21.142], [9.675, 7.872, 21.334], [4.432, 2.3, 23.15], [0.921, 7.55, 23.153], [8.051, 3.972, 19.474], [4.424, 9.196, 19.377], [4.354, 4.004, 19.503], [2.68, 1.15, 22.73], [2.826, 4.114, 17.305], [7.947, 6.474, 19.26], [6.174, 3.693, 17.671], [0.932, 2.3, 23.157], [4.427, 7.548, 23.152], [0.628, 2.239, 15.646], [2.615, 9.197, 17.316], [6.174, 6.4, 22.719], [8.251, 7.426, 15.637], [6.172, 5.146, 21.134], [6.244, 10.391, 15.588], [7.927, 8.988, 21.626], [9.681, 1.149, 22.73], [7.858, 1.92, 15.956], [1.147, 4.655, 14.911], [4.585, 7.708, 17.144], [6.183, 2.621, 21.336], [7.922, 7.55, 23.151], [4.72, 5.764, 15.919], [0.932, 6.533, 19.473], [0.925, 8.988, 21.627], [2.674, 7.871, 21.34], [0.961, 3.946, 19.4], [0.557, 7.518, 15.442], [0.926, 5.108, 23.1], [7.93, 2.3, 23.157], [7.889, 9.215, 19.488], [9.675, 6.402, 22.724], [0.844, 7.957, 18.009], [3.276, 7.602, 15.25], [3.562, 10.589, 15.041], [-0.568, 1.584, 17.883], [5.438, 1.027, 17.184], [9.7, 4.197, 17.277], [6.291, 9.201, 17.454], [9.526, 8.664, 14.414], [8.205, 3.282, 12.982], [6.434, 6.381, 15.009], [5.677, 8.381, 15.28], [2.742, 5.697, 15.749], [0.388, 10.081, 14.945], [7.121, 3.048, 14.473], [6.442, 6.638, 17.295], [9.644, 0.907, 15.812], [-0.732, 6.703, 17.513], [-0.875, 5.741, 15.655], [7.796, 4.888, 15.351], [0.972, 2.836, 17.584]]}, "run_times": ["melt and quench of 2 cells with the learned potential PET-MAD, 64 runs (164 atoms): 2,145 to 4,724 s each on 4 vCPUs (AMD EPYC, Intel Xeon).", "r²SCAN relaxation, 127 runs (164 atoms): 98 to 1,416 s each on 16 vCPUs (AMD EPYC, Intel Xeon).", "HSE06 single point, 4 runs (164 atoms): 370 to 740 s each on 16 vCPUs (AMD EPYC, Intel Xeon)."]}